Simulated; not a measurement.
{"formula": "VNiPt4", "space_group": "C2/m", "property": "orbital make-up of the electronic states", "method": {"name": "r²SCAN, with Löwdin's projections of the states", "program": "our DFT code", "known_error": "In our tests on 61 crystals, our DFT code and VASP agreed within 0.05 eV on a centre and 1 point on a share nine times in ten, but another choice of orbitals often changes a share by 10 to 60% of itself, and typically moves a centre by 0.1 eV, or by 0.3 for an early metal's d and 0.7 for a metal's p."}, "notes": ["Our DFT code projects the states on free atoms' orbitals, made orthogonal by Löwdin's method, and our own script averages over energy, so counts and shares are approximate.", "A shell's centre is the mean energy of the middle 80% of its filled states, over all its element's atoms, and its marks are the means around their 10% and 90% points. Its count includes its share of the bonds, so a formally empty shell has one too.", "Energies are from the Fermi level, and states are counted down to −12 eV, or −17 for V 3d. A shell may have gaps between its marks, so its centre is a mean and needn't be a level. Weight in a distant band can pull a mark far out, and the centre too.", "Densities of states are of both spins, and are converged to about 5%, except beside narrow peaks and in dips. Those at the Fermi level are averaged over about 0.1 eV, so beside a steep edge they take in its tail.", "The rest of the states lies in shells that aren't named, such as most elements' outer s, or in no orbital, as between the atoms. Most metals' empty p shells aren't projected on, so their neighbours' counts and shares take in part of that weight.", "These states are calculated without spin–orbit coupling, which would split Pt 5d.", "The remaining notes are on the crystal's structure and ground state.", "r²SCAN can give a metal moments that are too large, or that the real one lacks, and can choose the wrong order."], "caution": "The crystal's structure or ground state is in some doubt; see the notes after the results.", "values": {"filled_shells": {"V 3d": {"electrons_per_atom": 3.8, "centre_eV": -2.33, "lower_mark_eV": -5.7, "upper_mark_eV": -0.3}, "Ni 3d": {"electrons_per_atom": 8.7, "centre_eV": -2.0, "lower_mark_eV": -4.1, "upper_mark_eV": -0.6}, "Pt 5d": {"electrons_per_atom": 8.9, "centre_eV": -3.72, "lower_mark_eV": -6.1, "upper_mark_eV": -1.0}}, "states_at_the_fermi_level_per_eV_per_atom": 0.91, "mean_states_per_eV_per_atom_in_ranges_from_the_fermi_level": {"−1.5 to 0 eV": 1.22, "−0.3 to 0 eV": 1.0, "0 to 0.3 eV": 0.84, "0 to 1.5 eV": 0.87}, "shares_at_the_fermi_level_percent": {"Pt 5d": 42, "V 3d": 25, "Ni 3d": 24, "the rest": 10}, "states_at_the_fermi_level_per_eV_per_atom_of_its_element": {"V 3d": 1.35, "Ni 3d": 1.3, "Pt 5d": 0.57}}, "structure": {"cell": {"a": 4.622, "b": 8.38, "c": 4.627, "beta": 107.88}, "sites": [["V", "2a", 0, 0, 0], ["Ni", "2d", 0, 0.5, 0.5], ["Pt", "4g", 0, 0.3399, 0], ["Pt", "4h", 0, 0.1588, 0.5]], "relaxed_in": "r²SCAN", "starting_structure": "a calculated one from the Alexandria database"}, "ground_state": {"method": "r²SCAN", "program": "our DFT code", "energy_above_hull_meV_per_atom": 70, "magnetic_order": "ferromagnetic", "kind_of_order_is_decided_in_this_method": false}, "notes_on_the_results": {"notes": ["Within 1.5 eV of the Fermi level the density of states, per eV and atom and averaged over about 0.1 eV, is highest (1.56) at the lower end of that range. Within 1.5 eV of the Fermi level it is lowest (0.65) at +1.20 eV.", "The remaining notes are on the crystal's structure and ground state.", "The crystal lies 70 meV per atom above another structure of this formula, one built by analogy with a form of NiPt₄Ga, in space group Cmmm.", "The magnetic order is undecided, since the lowest states are too close to rank with confidence."]}, "run_times": {"this_property": ["Our DFT code, r²SCAN single point with density of states (6 atoms, 648 k-points, 4,335-point k-mesh for the density of states, spin-polarised): 2.0 min on 16 vCPUs (Intel Xeon)."]}}